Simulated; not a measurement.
{"formula": "La2Mn2C3", "space_group": "C2/m", "property": "Bader charges", "method": {"name": "r²SCAN, with Bader's analysis of the density", "program": "our DFT code", "known_error": "In our tests on over 100 crystals, our DFT code's and VASP's mean charges of an element differed by 0.01 e in the median, and by about 0.3 e at most, in perchlorates, where our DFT code's match a calculation with all the electrons."}, "notes": ["A Bader charge is not an oxidation state: in a salt it's usually smaller, and in an alloy it also counts how the atoms share the space.", "Our own script averages the atoms' charges, and gives any maximum of the density on a bond between two like atoms of a non-metal or metalloid to those atoms.", "Electrons between the atoms, as in an electride, count as an atom's unless the density has a maximum there.", "The remaining notes are on the crystal's structure and ground state.", "r²SCAN can give a metal moments that are too large, or that the real one lacks, and can choose the wrong order."], "values": {"mean_charges_e": {"La": 1.5, "Mn": 0.82, "C": -1.55}, "mean_basin_volumes_Å3": {"La": 21.2, "Mn": 11.0, "C": 13.8}}, "structure": {"cell": {"a": 10.443, "b": 3.574, "c": 5.852, "beta": 104.26}, "sites": [["La", "4i", 0.3998, 0, 0.6851], ["Mn", "4i", 0.1599, 0, 0.9067], ["C", "2a", 0, 0, 0], ["C", "4i", 0.3004, 0, 0.2037]], "relaxed_in": "r²SCAN", "starting_structure": "a calculated one from the Alexandria database"}, "ground_state": {"method": "r²SCAN", "program": "our DFT code", "energy_above_hull_meV_per_atom": 84, "magnetic_order": "antiferromagnetic"}, "run_times": {"this_property": ["Our DFT code, r²SCAN single point with Bader charges (7 atoms, 900 k-points, spin-polarised): 74 s on 16 vCPUs (Intel Xeon)."]}}